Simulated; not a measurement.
{"formula": "Li2CuRuF8", "space_group": "Cmmm", "property": "relaxed structure and formation energy", "method": {"name": "r²SCAN", "program": "dft", "known_error": "On oxides and halides in our tests, it missed measured formation enthalpies by 0.07 eV per atom and volumes by 1% on average. Its competing phases and elements may have used any of our builds. Put on one zero, their energies agreed within 0.13 meV per atom in nine of ten, but about one magnetic run in fifty ended in another state."}, "notes": ["A learned potential took the relaxation's first steps, and DFT finished it. No distortion of lower symmetry was looked for, except any that an order of spins or orbitals brings, so the crystal may be unstable against one.", "The hull is built from a list of measured and predicted phases of these elements, in the same method. Most of those were relaxed by a learned potential and then loosely by DFT, which in a few left the potential's cell as it was.", "In our tests the cohesive energies of 22 transition metals missed by 0.4 eV per atom on average, and a compound carries its elements' errors in proportion.", "A label such as F1 counts that element's sites, in the structure's order.", "The formation energy is relative to bcc Li, fcc Cu, hcp Ru and F₂ molecules.", "Our list of phases has no other structure of this formula, so none was compared.", "Its gap is called direct or indirect in the zone of the magnetic cell, which is twice as large as the crystal's primitive cell and folds its bands.", "The calculation leaves out spin–orbit coupling, which is strong on Ru, and can change or remove the moments, and with them the order and any gap.", "r²SCAN can choose the wrong magnetic order, or give one to a crystal that really has none."], "caution": "Some of these results are doubtful; see the notes after them.", "structure": {"cell": {"a": 6.328, "b": 6.532, "c": 6.411}, "sites": [["Li", "4k", 0, 0, 0.2224], ["Cu", "2b", 0.5, 0, 0], ["Ru", "2c", 0.5, 0, 0.5], ["F", "4g", 0.2077, 0, 0], ["F", "4h", 0.2038, 0, 0.5], ["F", "8n", 0, 0.3049, 0.2704]], "relaxed_in": "r²SCAN", "before_relaxation": {"source": "a calculated one from the Alexandria database", "space_group": "Cmmm", "cell": {"a": 6.435, "b": 6.688, "c": 6.567}, "sites": [["Li", "4k", 0, 0, 0.2218], ["Cu", "2b", 0.5, 0, 0], ["Ru", "2c", 0.5, 0, 0.5], ["F", "4g", 0.2077, 0, 0], ["F", "4h", 0.2046, 0, 0.5], ["F", "8n", 0, 0.3066, 0.2746]]}}, "values": {"formation_energy_eV_per_atom": -2.368, "energy_above_hull_meV_per_atom": 20, "cohesive_energy_eV_per_atom": 4.07, "band_gap_eV": 0.92, "gap_is_direct": true, "least_direct_gap_eV": 0.92, "density_g_per_cm3": 4.14, "volume_Å3_per_atom": 11.04, "magnetic_order": "antiferromagnetic", "kind_of_order_is_decided_in_this_method": true, "net_moment_μB_per_formula_unit": 0.0, "dimensions_of_bonding": 3, "is_polar": false, "nearest_neighbours_Å": {"Cu–F": 1.85, "Ru–F": 1.87, "Li–F": 1.94}, "neighbours": {"Li": "6 F (2 at 1.94, 2 at 2.01 and 2 at 2.20 Å) [LiF₆ octahedron, uneven bonds, angles 72 to 101°]", "Cu": "6 F (2 at 1.85 and 4 at 2.15 Å, the nearest two 180° apart) [CuF₆ octahedron, uneven bonds, angles 73 to 107°]", "Ru": "6 F (2 at 1.87 and 4 at 1.95 Å) [RuF₆ octahedron, angles 82 to 98°]", "F1": "1 Cu at 1.85 Å and 2 Li at 1.94 Å", "F2": "1 Ru at 1.87 Å and 2 Li at 2.20 Å", "F3": "1 Ru at 1.95 Å, 1 Li at 2.01 Å and 1 Cu at 2.15 Å"}, "shortest_distances_of_other_pairs_Å": {"Li–Li": 2.85, "Cu–Ru": 3.21, "Li–Cu": 3.47, "Li–Ru": 3.63}, "lowest_mixture_of_other_formulas": [{"formula": "Li2RuF6", "space_group": "P4_2/mnm", "share_of_atoms": 0.75, "formation_energy_eV_per_atom": -2.573, "structure_is_from": "the Materials Project"}, {"formula": "CuF2", "space_group": "P2_1/c", "share_of_atoms": 0.25, "formation_energy_eV_per_atom": -1.833, "structure_is_from": "the Materials Project"}], "energy_above_that_mixture_meV_per_atom": 20}, "notes_on_the_results": {"notes": ["Through its 6 F, Li shares edges with 2 Li, and corners with 4 Cu and 4 Ru. Through its 6 F, Cu shares edges with 2 Ru, and corners with 8 Li. Through its 6 F, Ru shares edges with 2 Cu, and corners with 8 Li.", "Without a U, the gap in r²SCAN of a compound with moments on an open d shell can be several times too narrow."]}, "run_times": {"relaxation_and_ground_state": ["The learned potential PET-MAD, first guess at the structure, which DFT may not use (12 atoms): 12 s on 4 vCPUs (AMD EPYC).", "r²SCAN single point, 8 runs (12 atoms): from 8 s (150 k-points, light settings) to 26 s (150 k-points, spin-polarised, light settings) on 4 vCPUs (Intel Xeon), summing to 2.1 min.", "r²SCAN single point, 8 runs (24 atoms, spin-polarised): from 5 s (96 k-points, light settings) to 22 s (128 k-points) on 16 vCPUs, summing to 94 s.", "r²SCAN relaxation (12 atoms, 150 k-points, spin-polarised, 6 steps): 9 s on 16 vCPUs (Intel Xeon).", "r²SCAN single point with band energies, 3 runs (24 atoms, 128 k-points, spin-polarised): from 14 s (bands at 67 k-points) to 49 s (bands at 160 k-points) on 16 vCPUs, summing to 80 s.", "Together these used 58 vCPU-minutes."]}}